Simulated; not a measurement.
{"formula": "Na4LiCuF8", "space_group": "Cmmm", "property": "magnetic ground state among collinear orders", "method": {"name": "r²SCAN", "program": "dft", "known_error": "On insulators without a U in our tests, it told rightly whether a magnet has a net moment or is an antiferromagnet in 124 of 135, missed measured ordered moments by 0.4 μB on average, and gave an order to 9 of 22 that really have none. Its competing phases and elements may have used any of our builds. Put on one zero, their energies agreed within 0.13 meV per atom in nine of ten, but about one magnetic run in fifty ended in another state."}, "notes": ["The moments are spins alone, and a site's is that within a sphere whose radius is about 0.4 of its atom's shortest bond.", "A label such as F2 counts that element's sites, in the structure's order."], "caution": "Some of these results are doubtful; see the notes after them.", "structure": {"cell": {"a": 6.522, "b": 8.953, "c": 6.294}, "sites": [["Na", "8m", 0.25, 0.25, 0.2401], ["Li", "2a", 0, 0, 0], ["Cu", "2d", 0, 0, 0.5], ["F", "4i", 0, 0.2137, 0], ["F", "4j", 0, 0.2129, 0.5], ["F", "8o", 0.1987, 0, 0.2806]], "relaxed_in": "r²SCAN", "starting_structure": "a calculated one, made by putting other elements into a structure from the Materials Project or the Crystallography Open Database and relaxing it with the learned potential PET-OMat"}, "values": {"magnetic_order": "antiferromagnetic", "kind_of_order_is_decided_in_this_method": false, "net_moment_μB_per_formula_unit": 0.0, "site_moments_μB": {"Cu": [1.21, -1.21], "F2": [0.12, -0.12], "F3": [0.13, -0.13]}, "list_of_orders": [{"order": "the ground state's order (spins opposed in none of the Cu–Cu pairs at 5.54 Å and all at 6.29 Å)", "energy_meV_per_magnetic_atom": -0.4}, {"order": "spins opposed in half of the Cu–Cu pairs at 5.54 Å and all at 6.29 Å", "energy_meV_per_magnetic_atom": -0.4}, {"order": "spins opposed in all of the Cu–Cu pairs at 5.54 Å and all at 6.29 Å", "energy_meV_per_magnetic_atom": -0.2}, {"order": "parallel spins", "energy_meV_per_magnetic_atom": 0}]}, "ground_state": {"method": "r²SCAN", "program": "dft", "energy_above_hull_meV_per_atom": 36}, "notes_on_the_results": {"notes": ["By their coarse meshes of k-points, the list's energies can be several meV off.", "The lowest orders that were compared lie within 1 meV per magnetic atom of each other, so in this method the crystal would order only below about 10 K, if at all, unless other pairs of spins couple more strongly.", "The magnetic order is undecided, since the lowest states are too close to rank with confidence. One of them has a net moment of 2.0 μB per formula unit, and the values are for another. Spins are parallel out to 5.54 Å, and opposed in all of the Cu–Cu pairs at 6.29 Å and in none at 6.52 Å. The spins form alternating (001) layers, 6.3 Å apart.", "This is the lowest state found from seven collinear starts. The list's distances and energies, per Cu, are from rougher runs with fewer k-points, on the structure relaxed from parallel spins. With the full k-points, and relaxed only where that promised a gain, this state lies 0.4 meV per Cu below parallel spins. Relaxing this order promised next to no gain, so its structure is the one to which the parallel start relaxed. In the rougher runs, an opposed order at −0.4 meV per Cu has a gap in r²SCAN that is 0.09 eV wider than parallel spins'. The list leaves out further states, from 0.0 up.", "Without a U, the gap in r²SCAN of a compound with moments on an open d shell can be several times too narrow."]}}